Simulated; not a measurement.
{"formula": "ZrTi2Ni2", "space_group": "P4/mbm", "property": "relaxed structure and formation energy", "method": {"name": "r²SCAN", "program": "dft", "known_error": "On alloys and other crystals with few anions or none in our tests, it missed measured formation enthalpies by 0.05 eV per atom and volumes by 1.5% on average. Its competing phases and elements may have used any of our builds. Put on one zero, their energies agreed within 0.13 meV per atom in nine of ten, but about one magnetic run in fifty ended in another state."}, "notes": ["A learned potential took the relaxation's first steps, and DFT finished it. No distortion of lower symmetry was looked for, except any that an order of spins or orbitals brings, so the crystal may be unstable against one.", "The hull is built from a list of measured and predicted phases of these elements, in the same method. Most of those were relaxed by a learned potential and then loosely by DFT, which in a few left the potential's cell as it was.", "In our tests the cohesive energies of 22 transition metals missed by 0.4 eV per atom on average, and a compound carries its elements' errors in proportion.", "The states at the Fermi level are averaged over about 0.1 eV.", "The formation energy is relative to ω-Zr (lower in r²SCAN than its usual form), ω-Ti (lower in r²SCAN than its usual form) and ferromagnetic fcc Ni.", "Our list of phases has no other structure of this formula, so none was compared."], "values": {"formation_energy_eV_per_atom": -0.261, "energy_above_hull_meV_per_atom": 90, "cohesive_energy_eV_per_atom": 5.13, "band_gap_eV": 0.0, "states_at_fermi_level_per_eV_per_atom": 0.91, "unenhanced_sommerfeld_coefficient_mJ_per_K2_per_mol_of_atoms": 2.15, "density_g_per_cm3": 6.59, "volume_Å3_per_atom": 15.33, "magnetic_order": "none", "dimensions_of_bonding": 3, "is_polar": false, "nearest_neighbours_Å": {"Ni–Ni": 2.54, "Ti–Ni": 2.56, "Zr–Ni": 2.82}, "neighbours": {"Zr": "4 Ni at 2.82 Å, 2 Zr at 3.01 Å and 8 Ti at 3.07 Å", "Ti": "6 Ni (4 at 2.56 and 2 at 2.62 Å), 3 Ti (2 at 3.01 and 1 at 3.27 Å) and 4 Zr at 3.07 Å", "Ni": "3 Ni (1 at 2.54 and 2 at 3.01 Å), 6 Ti (4 at 2.56 and 2 at 2.62 Å) and 2 Zr at 2.82 Å"}, "lowest_mixture_of_other_formulas": [{"formula": "Ti2Ni", "space_group": "Fd-3m", "share_of_atoms": 0.6, "formation_energy_eV_per_atom": -0.28, "structure_is_from": "the Materials Project"}, {"formula": "ZrNi", "space_group": "Cmcm", "share_of_atoms": 0.4, "formation_energy_eV_per_atom": -0.456, "structure_is_from": "the Materials Project"}], "energy_above_that_mixture_meV_per_atom": 90}, "structure": {"cell": {"a": 7.139, "c": 3.008}, "sites": [["Zr", "2a", 0, 0, 0], ["Ti", "4h", 0.1617, 0.6617, 0.5], ["Ni", "4g", 0.3744, 0.8744, 0]], "relaxed_in": "r²SCAN", "before_relaxation": {"source": "a calculated one from the Alexandria database", "space_group": "P4/mbm", "cell": {"a": 7.163, "c": 3.04}, "sites": [["Zr", "2a", 0, 0, 0], ["Ti", "4h", 0.1633, 0.6633, 0.5], ["Ni", "4g", 0.3749, 0.8749, 0]]}}, "notes_on_the_results": {"notes": ["No lower state came from starting with parallel or opposed spins."]}, "run_times": {"relaxation_and_ground_state": ["The learned potential PET-OMat, first guess at the structure, which DFT may not use (10 atoms): 8 s on 4 vCPUs (Intel Xeon).", "r²SCAN single point, 13 runs: from 7 s (10 atoms, 216 k-points, light settings) to 31 s (10 atoms, 216 k-points, spin-polarised, light settings) on 4 vCPUs, summing to 4.1 min.", "r²SCAN single point, 4 runs (spin-polarised, light settings): from 10 s (10 atoms, 216 k-points) to 25 s (20 atoms, 108 k-points) on 16 vCPUs (Intel Xeon), summing to 68 s.", "r²SCAN relaxation (10 atoms, 252 k-points, 6 steps): 17 s on 4 vCPUs (AMD EPYC).", "r²SCAN single point with band energies (10 atoms, 288 k-points, bands at 168 k-points): 7 s on 16 vCPUs (AMD EPYC).", "Together these used 38 vCPU-minutes."]}}